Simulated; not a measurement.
{"formula": "Zr3Mn2", "space_group": "C2/c", "property": "magnetic ground state among collinear orders", "method": {"name": "r²SCAN", "program": "dft", "known_error": "On metals of V to Ni other than oxides and halides in our tests, it told rightly whether a magnet has a net moment or is an antiferromagnet in 82 of 96, made strong magnets' net moments 14% too large on average, and gave moments to 13 of 22 that have no magnetic order. Its competing phases and elements may have used any of our builds. Put on one zero, their energies agreed within 0.13 meV per atom in nine of ten, but about one magnetic run in fifty ended in another state."}, "notes": ["The moments are spins alone, and a site's is that within a sphere whose radius is about 0.4 of its atom's shortest bond.", "A label such as Zr1 counts that element's sites, in the structure's order.", "Moments that are too large can reverse the polarisation's sign, as they do in iron.", "In our tests r²SCAN made most magnetic metals' net moments too large, a few by over half. A weak moment can be several times too large, and even a large one may not be real.", "r²SCAN's large moments on Mn made several metals' volumes over 5% too large in our tests."], "caution": "Some of these results are doubtful; see the notes after them.", "structure": {"cell": {"a": 7.62, "b": 7.567, "c": 7.578, "beta": 114.47}, "sites": [["Zr", "4e", 0, 0.1827, 0.25], ["Zr", "8f", 0.1799, 0.4453, 0.9618], ["Mn", "8f", 0.1006, 0.179, 0.6488]], "relaxed_in": "r²SCAN", "starting_structure": "a calculated one from the Open Quantum Materials Database"}, "values": {"magnetic_order": "ferromagnetic", "kind_of_order_is_decided_in_this_method": true, "net_moment_μB_per_formula_unit": 4.75, "magnetisation_T": 0.56, "site_moments_μB": {"Zr1": -0.4, "Zr2": -0.48, "Mn": 3.45}, "spin_polarisation_at_fermi_level_percent": -5, "list_of_orders": [{"order": "parallel spins", "energy_meV_per_magnetic_atom": 0}, {"order": "spins opposed in none of the Mn–Mn pairs at 2.58 Å, half at 3.45 Å and all at 3.96 Å", "energy_meV_per_magnetic_atom": 114}, {"order": "spins opposed in none of the Mn–Mn pairs at 2.58 Å, all at 3.45 Å and none at 3.96 Å", "energy_meV_per_magnetic_atom": 123}, {"order": "spins opposed in none of the Mn–Mn pairs at 2.58 Å, none at 3.45 Å and all at 3.96 Å", "energy_meV_per_magnetic_atom": 131}, {"order": "spins opposed in all of the Mn–Mn pairs at 2.58 Å, none at 3.45 Å and all at 3.96 Å", "energy_meV_per_magnetic_atom": 252}]}, "ground_state": {"method": "r²SCAN", "program": "dft", "energy_above_hull_meV_per_atom": 103}, "notes_on_the_results": {"notes": ["By their coarse meshes of k-points, the list's energies can be several meV off.", "The polarisation is averaged over about 0.1 eV, and is negative since it favours the minority spin.", "The opposed moments on Zr are too small to count in the order's name, and over 0.5 μB they would make it ferrimagnetic.", "This is the lowest state found from 16 collinear starts. The list's distances and energies, per Mn, are from rougher runs with fewer k-points, on the structure relaxed from parallel spins. One opposed order ends in a cell of another shape, which differs from this one by a strain of up to 16%, and lies 33 meV per Mn above this state. That isn't a coupling of the spins. The list leaves out further states, from +156 up."]}}